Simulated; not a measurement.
{"formula": "Ac2AuP2O", "space_group": "C2/m", "property": "spin–orbit splittings at the band edges", "method": {"name": "r²SCAN with spin–orbit coupling", "program": "dft", "known_error": "In our tests on 11 semiconductors with no atom heavier than tellurium, r²SCAN's split-off energies were typically 5% under the measured ones (in Carrier and Wei, arXiv:cond-mat/0403409), while its gaps are usually too narrow, and its spin splittings have had only one test against measurement (Sakano et al., arXiv:1205.3005)."}, "notes": ["The bands, and so the gap, were made self-consistent with spin–orbit coupling, with no atom moved.", "The crystal has an inversion, which with time reversal keeps every level twofold, so no band's spins are split.", "Coordinates of k are in the reciprocal axes of the conventional cell.", "The remaining notes are on the crystal's structure and ground state.", "The ground state's two gaps alone don't show whether spin–orbit coupling has inverted the bands."], "caution": "The crystal's structure or ground state is in some doubt; see the notes after the results.", "values": {"r²SCAN_gap_without_the_coupling_eV": 0.11, "r²SCAN_gap_with_the_coupling_eV": 0.15, "valence_top_at": "Γ", "conduction_bottom_at": "near k = (0.24, 0, −0.42)", "valence_spin_splitting_meV": 0, "valence_spin_splitting_coefficient_α_eV_Å": 0, "conduction_spin_splitting_meV": 0, "conduction_spin_splitting_coefficient_α_eV_Å": 0}, "structure": {"cell": {"a": 15.914, "b": 4.369, "c": 10.399, "beta": 129.97}, "sites": [["Ac", "4i", 0.1296, 0, 0.4501], ["Ac", "4i", 0.1732, 0, 0.1121], ["Au", "4i", 0.4118, 0, 0.2035], ["P", "4i", 0.1434, 0, 0.7674], ["P", "4i", 0.4577, 0, 0.8627], ["O", "4i", 0.2752, 0, 0.4218]], "relaxed_in": "r²SCAN", "starting_structure": "a guess, made by putting other elements into another crystal's structure, and relaxing or resizing it with learned potentials"}, "ground_state": {"method": "r²SCAN", "program": "dft", "energy_above_hull_meV_per_atom": 0, "magnetic_order": "none"}, "notes_on_the_results": {"notes": ["Without the coupling, neither edge is a threefold level that lies clear of the other bands, so no split-off energy is given.", "The remaining notes are on the crystal's structure and ground state.", "In r²SCAN, a gap as narrow as this crystal's is often half the real one, or less."]}, "run_times": {"this_property": ["r²SCAN+SOC single point with band energies (12 atoms, 60 k-points, with a search for the band edges over many further k-points): 5.5 min on 16 vCPUs (AMD EPYC)."]}}